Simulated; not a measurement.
{"material": "amorphous SiO₂/largely crystalline HfO₂ with an oxide layer of 75% Ti and 25% Pm", "family": "dipole layers between amorphous silica and largely crystalline hafnia", "design": {"dopant": "Ti", "codopant": "Pm", "share": 25}, "added_cations_1e14_per_cm2": {"Pm": 1.81, "Ti": 5.44}, "method": "Learned potentials made this structure. NEP89 quenched the two films, and PET-MAD relaxed them, and then, with every mass set to 25 u, melted the middle of the stack at 5000 K, held it at 3200 K for 4.5 ps, cooled it to 1400 K in 9 ps and then to 100 K, and relaxed it. r²SCAN in our DFT code at 500 eV (PAW, Γ point, dipole correction) then relaxed it for up to 12 steps, towards 0.12 eV/Å. Atoms tagged 0 stayed where the potentials put them, and those tagged 2 moved as one body. The undoped stacks' and crystalline oxides' values were calculated beforehand in our DFT code, with the same PAW files. A threshold shift is the vacuum step of a blank, which is the same stack with a layer of HfO₂, less this stack's. The learned potential is poor for open 4f shells, so it melted La in place of Pm, and only the DFT relaxation tells the two apart. There Pm is trivalent, with its 4f electrons held in the core, so their levels are left out of the gap.", "check_against_measurements": "This method missed its check: for six elements, differences between mean shifts were 0.32 V off, where 0.25 was allowed and predicting no change gives 0.44. That supports a large change's direction, and not its size. The other quantities are unchecked. No measured shift was compared for Pm. Measured with Ti alone, in other stacks: about +0.25 V for 1 nm of its oxide (Maeng et al., Applied Physics Letters 96, 082905, 2010).", "limits": "There is no silicon channel, gate metal or fixed charge, and the layer was put at the interface by hand. The potentials have no explicit long-range electrostatics. PET-MAD's energies favour large dipoles more than r²SCAN's do, so it probably exaggerates differences between layers. The slab's free faces can set its gap. The melt's height is fixed by an assumed volume for each oxide, which the added thickness mostly repeats.", "note": "This is one small glass. Its step scatters from glass to glass by 0.6 to 1.2 V, depending on the layer, so only the mean of many is a prediction. A state's shares are as our DFT code divides it among the atoms, and another division would give other shares.", "caution": "Some of these results are doubtful; see the notes after them.", "zero_of_the_shifts": "The blank only adds HfO₂ to HfO₂, which should shift nothing, yet its vacuum step lies 0.26 ± 0.05 V from that of the stack with no layer, for an unknown cause. So the zero of these shifts is unsure by about that much, and those from the blank were mostly more negative than the measured ones. This layer's mean shift is negative from the blank and positive from the stack with no layer, so the calculation doesn't show which way it moves a threshold.", "threshold_shift_of_all_cells_V": {"mean": -0.133, "standard_error": 0.073, "cells": 127, "mean_from_the_stack_with_no_layer": 0.135}, "r2SCAN": {"vacuum_step_hafnia_less_silica_eV": -1.013, "slab_gap_eV": 3.159, "highest_filled_state_shares": {"Si": 0.0, "O": 0.94, "Hf": 0.05, "Ti": 0.01, "Pm": 0.0}, "lowest_empty_state_shares": {"Si": 0.0, "O": 0.23, "Hf": 0.02, "Ti": 0.74, "Pm": 0.01}, "threshold_shift_V": -0.527, "largest_force_left_eV_per_angstrom": 0.404, "dopants": {"Pm": {"effective_coordination_number": 4.72, "oxygen_bond_angstrom": 2.377, "share_of_its_oxygens_on_Si": 0.4, "share_of_its_oxygens_on_Hf": 0.3}, "Ti": {"effective_coordination_number": 4.41, "oxygen_bond_angstrom": 1.873, "share_of_its_oxygens_on_Si": 0.29, "share_of_its_oxygens_on_Hf": 0.48}}, "Si_O_Si_bridges": 43, "oxygens_on_one_Si": 10, "O_O_bonds": 0}, "structure_from_the_learned_potentials": {"cell_angstrom": [10.5, 10.5, 30.0], "elements": "Si O Si O O O O Si Si Si O Si Si O O O O O Si O O O Si Si O O Si O O Si Si O Si O O O O O Si O O Si O O O O O Si Si O O O O Si Si O O O O O O Si Si O O O O Si O Si O O O Hf Hf O Hf Hf O Hf Hf O O O O O O O O O Hf Hf Hf O O O O O O O Hf Hf Hf Hf O O O O Hf O O O Hf O O Hf O O O O O Hf O O O O O Hf O O O O Hf O Hf Hf Hf Hf O O O O O Hf O O O O Ti Ti O O O O O Pm O Pm O O O Ti Ti Ti O Ti O", "tags": "11111001000011011001110101010110000100111000010100101100000111001011101122211121121121111122211112121112121211111212221211212212111211111211122111111111111111111111111", "positions_angstrom": [[6.324, 6.845, 9.965], [1.22, 9.835, 14.825], [0.787, 5.482, 10.125], [3.4, 1.138, 12.482], [7.292, 0.286, 10.32], [4.228, 0.771, 6.388], [3.615, 0.023, 8.742], [7.931, 9.864, 13.838], [8.544, 1.323, 6.504], [1.654, 8.799, 7.008], [7.317, 7.693, 6.485], [6.32, 3.353, 6.54], [6.434, 5.691, 12.814], [6.899, 3.171, 10.491], [10.498, 6.438, 8.929], [6.714, 5.996, 11.248], [7.972, 5.73, 13.374], [3.289, 8.769, 6.839], [4.272, 9.977, 7.357], [6.737, 8.357, 10.149], [0.591, 9.162, 12.392], [4.767, 3.848, 17.931], [1.027, 1.058, 6.219], [5.586, 3.016, 9.556], [3.034, 5.487, 8.405], [4.712, 1.827, 10.239], [7.544, 6.204, 7.128], [8.956, 0.284, 12.969], [8.376, 9.32, 8.368], [4.8, 1.021, 11.638], [6.857, 2.98, 12.113], [3.107, 3.1, 7.514], [0.102, 6.146, 7.349], [7.594, 2.522, 5.955], [7.888, 10.376, 6.088], [8.407, 3.139, 12.557], [9.104, 5.886, 6.821], [1.35, 9.315, 8.55], [2.037, 1.83, 11.769], [9.788, 0.048, 10.398], [10.331, 5.313, 11.415], [2.081, 4.222, 8.049], [1.308, 1.248, 7.825], [0.946, 4.78, 7.042], [2.177, 1.953, 5.441], [2.219, 3.38, 12.11], [8.712, 1.345, 8.148], [6.633, 9.546, 11.182], [7.343, 9.203, 7.088], [6.665, 4.953, 6.547], [6.061, 1.614, 12.486], [1.139, 9.95, 5.961], [5.089, 9.953, 11.452], [3.693, 5.646, 9.833], [8.544, 0.18, 9.272], [5.803, 9.532, 7.48], [6.145, 2.661, 8.018], [0.892, 7.412, 6.7], [7.179, 6.339, 8.706], [5.956, 4.127, 12.837], [1.194, 4.035, 9.424], [10.234, 0.03, 12.005], [2.012, 0.276, 8.936], [4.918, 3.121, 5.703], [2.324, 5.931, 10.755], [10.025, 1.533, 5.859], [1.948, 1.102, 10.31], [1.421, 8.615, 13.736], [4.648, 4.318, 9.899], [3.613, 2.255, 6.214], [4.699, 6.888, 9.858], [7.27, 9.026, 12.581], [2.028, 9.625, 22.71], [9.034, 7.953, 23.84], [0.295, 5.517, 22.232], [3.729, 6.27, 20.281], [9.006, 2.602, 21.6], [7.445, 6.257, 17.156], [9.044, 4.527, 22.738], [4.461, 7.598, 15.022], [5.812, 7.691, 20.098], [7.285, 6.708, 23.968], [7.346, 6.288, 20.37], [7.286, 1.125, 21.454], [5.532, 1.561, 23.414], [10.47, 8.92, 19.966], [5.884, 9.904, 18.106], [5.099, 2.379, 15.458], [6.34, 7.66, 15.882], [2.386, 4.433, 18.685], [3.775, 0.226, 23.247], [7.276, 0.225, 23.259], [5.532, 7.962, 23.834], [3.564, 6.119, 15.932], [3.798, 3.633, 21.009], [2.033, 3.068, 15.297], [1.834, 2.015, 19.69], [3.787, 9.148, 24.55], [7.36, 9.035, 20.221], [9.035, 1.557, 23.43], [0.488, 0.395, 19.476], [0.375, 4.719, 18.765], [3.801, 9.594, 18.165], [3.795, 5.52, 22.23], [5.414, 1.742, 19.818], [2.034, 1.561, 23.412], [8.648, 0.055, 17.227], [2.023, 7.054, 22.034], [3.803, 5.76, 18.003], [3.668, 1.265, 21.554], [9.015, 1.412, 19.541], [3.566, 1.055, 17.673], [2.037, 2.586, 21.667], [5.545, 4.534, 22.727], [5.581, 6.706, 18.329], [0.274, 0.223, 23.257], [5.525, 7.053, 22.028], [3.784, 6.706, 23.971], [2.742, 7.567, 18.211], [0.28, 9.143, 24.559], [10.288, 3.074, 17.734], [7.118, 9.378, 16.547], [7.274, 9.146, 24.559], [4.22, 8.841, 20.051], [2.044, 4.531, 22.729], [0.285, 6.702, 23.977], [7.298, 3.596, 21.187], [7.3, 5.518, 22.23], [0.15, 3.774, 20.87], [9.094, 5.777, 18.486], [0.16, 8.273, 16.801], [5.534, 9.626, 22.698], [7.081, 0.563, 19.457], [0.479, 6.327, 20.179], [3.692, 2.561, 19.004], [8.987, 7.518, 19.783], [5.526, 2.618, 21.692], [2.031, 7.957, 23.839], [0.024, 4.382, 14.196], [8.032, 8.057, 17.961], [0.282, 1.194, 21.482], [9.037, 7.05, 22.032], [9.028, 9.621, 22.713], [2.127, 7.899, 20.096], [5.25, 6.54, 13.461], [8.825, 6.313, 15.745], [0.811, 7.131, 14.2], [0.68, 1.284, 12.442], [10.498, 6.734, 15.886], [8.795, 1.979, 17.257], [4.01, 9.267, 16.15], [0.736, 0.324, 17.503], [0.723, 5.239, 16.717], [7.008, 1.965, 17.905], [8.834, 9.152, 15.004], [2.355, 4.927, 13.739], [6.706, 10.375, 14.784], [3.396, 0.987, 15.254], [8.094, 3.139, 16.097], [10.105, 1.632, 15.627], [3.008, 8.263, 13.673], [9.323, 4.673, 12.852], [6.17, 3.206, 16.587], [10.374, 9.997, 16.176], [2.202, 9.85, 19.468], [0.324, 3.27, 15.785], [6.266, 4.963, 16.251]]}, "structure_after_r2SCAN": {"cell_angstrom": [10.5, 10.5, 30.0], "elements": "Si O Si O O O O Si Si Si O Si Si O O O O O Si O O O Si Si O O Si O O Si Si O Si O O O O O Si O O Si O O O O O Si Si O O O O Si Si O O O O O O Si Si O O O O Si O Si O O O Hf Hf O Hf Hf O Hf Hf O O O O O O O O O Hf Hf Hf O O O O O O O Hf Hf Hf Hf O O O O Hf O O O Hf O O Hf O O O O O Hf O O O O O Hf O O O O Hf O Hf Hf Hf Hf O O O O O Hf O O O O Ti Ti O O O O O Pm O Pm O O O Ti Ti Ti O Ti O", "tags": "11111001000011011001110101010110000100111000010100101100000111001011101122211121121121111122211112121112121211111212221211212212111211111211122111111111111111111111111", "positions_angstrom": [[6.298, 6.866, 9.93], [1.152, 9.94, 14.734], [0.795, 5.497, 10.111], [3.39, 1.174, 12.482], [7.279, 0.304, 10.286], [4.228, 0.771, 6.388], [3.615, 0.023, 8.742], [7.907, 9.964, 13.716], [8.544, 1.323, 6.504], [1.654, 8.799, 7.008], [7.317, 7.693, 6.485], [6.32, 3.353, 6.54], [6.397, 5.731, 12.73], [6.902, 3.194, 10.457], [10.498, 6.438, 8.929], [6.741, 5.995, 11.173], [7.923, 5.794, 13.304], [3.289, 8.769, 6.839], [4.272, 9.977, 7.357], [6.673, 8.388, 10.088], [0.586, 9.257, 12.296], [4.759, 3.972, 17.674], [1.027, 1.058, 6.219], [5.578, 3.036, 9.545], [3.034, 5.487, 8.405], [4.692, 1.854, 10.222], [7.544, 6.204, 7.128], [8.943, 0.38, 12.872], [8.376, 9.32, 8.368], [4.79, 1.061, 11.626], [6.842, 3.028, 12.076], [3.107, 3.1, 7.514], [0.102, 6.146, 7.349], [7.594, 2.522, 5.955], [7.888, 10.376, 6.088], [8.382, 3.194, 12.542], [9.104, 5.886, 6.821], [1.35, 9.315, 8.55], [2.052, 1.903, 11.738], [9.806, 0.112, 10.344], [10.295, 5.348, 11.36], [2.081, 4.222, 8.049], [1.308, 1.248, 7.825], [0.946, 4.78, 7.042], [2.177, 1.953, 5.441], [2.283, 3.438, 12.094], [8.712, 1.345, 8.148], [6.599, 9.57, 11.124], [7.343, 9.203, 7.088], [6.665, 4.953, 6.547], [6.063, 1.656, 12.444], [1.139, 9.95, 5.961], [5.071, 9.993, 11.441], [3.68, 5.657, 9.839], [8.544, 0.18, 9.272], [5.803, 9.532, 7.48], [6.145, 2.661, 8.018], [0.892, 7.412, 6.7], [7.179, 6.339, 8.706], [5.924, 4.172, 12.776], [1.199, 4.037, 9.426], [10.238, 0.126, 11.94], [2.012, 0.276, 8.936], [4.918, 3.121, 5.703], [2.308, 5.96, 10.739], [10.025, 1.533, 5.859], [1.966, 1.134, 10.296], [1.426, 8.743, 13.629], [4.646, 4.337, 9.889], [3.613, 2.255, 6.214], [4.676, 6.906, 9.839], [7.282, 9.059, 12.5], [1.947, 9.743, 22.351], [8.953, 8.071, 23.482], [0.214, 5.635, 21.873], [3.479, 6.27, 19.897], [8.911, 2.741, 21.264], [7.38, 6.212, 16.826], [8.963, 4.645, 22.379], [4.443, 7.674, 14.791], [5.883, 7.926, 19.666], [7.204, 6.826, 23.61], [7.271, 6.434, 20.022], [7.222, 1.28, 21.12], [5.451, 1.679, 23.056], [10.43, 9.031, 19.669], [5.77, 9.746, 18.082], [4.909, 2.561, 15.141], [6.33, 7.758, 15.615], [2.337, 4.432, 18.314], [3.694, 0.344, 22.889], [7.195, 0.343, 22.9], [5.451, 8.08, 23.475], [3.447, 6.199, 15.644], [3.722, 3.732, 20.665], [1.892, 2.954, 15.19], [1.769, 2.105, 19.382], [3.706, 9.266, 24.192], [7.424, 9.222, 19.993], [8.954, 1.675, 23.072], [0.444, 0.488, 19.173], [0.329, 4.78, 18.494], [3.716, 9.639, 17.915], [3.714, 5.638, 21.872], [5.385, 1.879, 19.466], [1.953, 1.679, 23.054], [8.579, 0.014, 17.203], [1.942, 7.172, 21.675], [3.697, 5.874, 17.766], [3.607, 1.377, 21.196], [8.845, 1.69, 19.165], [3.516, 1.11, 17.39], [1.966, 2.715, 21.331], [5.464, 4.652, 22.369], [5.49, 6.743, 18.023], [0.193, 0.341, 22.899], [5.444, 7.172, 21.669], [3.703, 6.824, 23.612], [2.67, 7.712, 17.856], [0.199, 9.261, 24.2], [10.276, 3.12, 17.527], [6.972, 9.493, 16.377], [7.193, 9.264, 24.2], [4.081, 8.782, 19.81], [1.963, 4.649, 22.37], [0.204, 6.82, 23.618], [7.217, 3.744, 20.825], [7.219, 5.636, 21.871], [0.099, 3.886, 20.542], [9.086, 5.849, 18.172], [0.055, 8.362, 16.747], [5.452, 9.744, 22.34], [7.013, 0.648, 19.155], [0.411, 6.427, 19.853], [3.614, 2.648, 18.683], [8.971, 7.596, 19.454], [5.459, 2.744, 21.35], [1.95, 8.075, 23.48], [0.0, 4.446, 14.089], [7.808, 8.02, 17.763], [0.156, 1.31, 21.12], [8.956, 7.168, 21.674], [8.947, 9.739, 22.354], [2.044, 7.998, 19.785], [5.18, 6.625, 13.238], [8.808, 6.485, 15.501], [0.868, 7.25, 14.108], [0.668, 1.389, 12.388], [10.474, 6.849, 15.74], [8.64, 2.071, 17.103], [4.14, 9.41, 15.916], [0.675, 0.532, 17.211], [0.7, 5.292, 16.446], [6.769, 1.691, 17.315], [8.775, 9.246, 14.897], [2.309, 4.847, 13.862], [6.686, 10.521, 14.63], [3.341, 0.996, 15.054], [7.994, 3.66, 16.407], [9.666, 1.771, 15.471], [3.025, 8.534, 13.534], [9.278, 4.746, 12.775], [5.969, 3.38, 16.294], [10.237, 10.034, 16.059], [2.151, 9.98, 19.198], [0.183, 3.294, 15.653], [6.055, 5.108, 15.771]]}, "notes_on_the_results": {"known_limit": "Where our DFT code holds a lanthanide's 4f shell in the core, it uses pslibrary's PAW files with an added f projector. That projector was set by agreement with VASP, so a repeat in VASP isn't wholly independent. "}, "run_times": ["melt and quench of 2 cells with the learned potential PET-MAD, 64 runs (167 atoms): 2,032 to 8,424 s each on 4 vCPUs (AMD EPYC, Intel Xeon).", "r²SCAN relaxation in our DFT code, 128 runs (167 atoms): 123 to 1,285 s each on 16 vCPUs (AMD EPYC, Intel Xeon).", "HSE06 single point in our DFT code, 4 runs (167 atoms): 502 to 1,219 s each on 16 vCPUs (AMD EPYC, Intel Xeon)."]}